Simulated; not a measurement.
{"formula": "LaRh2Cu2B", "space_group": "Cmm2", "property": "plasma frequency and Fermi velocity", "method": {"name": "r²SCAN", "program": "The DFT code and BoltzTraP2 26.3.1", "known_error": "In our tests on 28 metals, its plasma frequencies missed the measured ones by 13% in the median and were mostly too high, most of all in the magnets Fe and FeSn, at 1.7 and 2.6 times the measured."}, "notes": ["BoltzTraP2 interpolated the bands from 1352 irreducible k-points. The sums over the Fermi surface are at 300 K, without spin–orbit coupling. The plasma frequency is Drude's, unscreened. All electrons are taken to have one mean free path λ, which isn't calculated. Correlations that make electrons heavier are left out."], "structure": {"cell": {"a": 5.355, "b": 9.438, "c": 7.107}, "sites": [["La", "2a", 0, 0, 0], ["La", "2a", 0, 0, 0.4765], ["Rh", "2b", 0, 0.5, 0.2119], ["Rh", "2b", 0, 0.5, 0.7945], ["Rh", "4c", 0.25, 0.25, 0.1983], ["Cu", "4c", 0.25, 0.25, 0.7881], ["Cu", "4e", 0, 0.3262, 0.5045], ["B", "4e", 0, 0.3388, 0.001]], "relaxed_in": "r²SCAN", "starting_structure": "a calculated one, made by putting other elements into a structure from the Materials Project or the Crystallography Open Database and relaxing it with the learned potential PET-OMat"}, "values": {"plasma_frequency_eV": 3.75, "rms_fermi_velocity_1e5_m_per_s": 4.48, "resistivity_times_mean_free_path_1e-16_ohm_m2": 16.9, "lowest_plasma_frequency_eV": 2.44, "highest_plasma_frequency_eV": 5.3, "resistivity_times_mean_free_path_along_best_axis_1e-16_ohm_m2": 9.59, "resistivity_times_mean_free_path_along_worst_axis_1e-16_ohm_m2": 31.0}, "ground_state": {"method": "r²SCAN", "program": "dft", "energy_above_hull_meV_per_atom": 25, "magnetic_order": "none"}, "notes_on_the_results": {"notes": ["The plasma frequency is 5.30 eV along c, 2.85 along a and 2.44 along b, with a root mean square of 3.75. On their own k-mesh, these sums have 0.40 states per eV and atom at the Fermi level.", "The resistivity times λ is 9.59 × 10⁻¹⁶ Ω m² along c, 24.7 along a and 31.0 along b, with a harmonic mean of 16.9."]}, "run_times": {"this_property": ["r²SCAN single point with band energies, 8 runs (12 atoms, 240 k-points): from 16 s (bands at 90 k-points) to 47 s (bands at 676 k-points) on 16 vCPUs (AMD EPYC), summing to 4.5 min.", "BoltzTraP2, band interpolation and Boltzmann transport, 4 runs (12 atoms): from 4 s (5 bands, 90 irreducible k-points) to 13 s (6 bands, 1,352 irreducible k-points) on 4 vCPUs (AMD EPYC), summing to 27 s.", "Together these used 74 vCPU-minutes."]}}